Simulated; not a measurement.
{"formula": "Be2SeS", "space_group": "I-42d", "property": "point defect", "of": {"defect": "S vacancy"}, "method": {"name": "HSE06 supercell at one k-point, with the atoms held where r²SCAN left them after a search in PBEsol, and corrected for its size", "program": "VASP 6.6.1, with our DFT code for the band gap and the permittivities, and pydefect 0.10.1 for the correction", "known_error": "Seven anion vacancies' levels were 0.5 eV from measured ones on average."}, "notes": ["Charges from +2 to 0 were calculated, in a supercell of 64 atoms whose images lie 10.0 Å apart. There, at one mean-value k-point, away from Γ, VASP relaxed seven defect structures with PBEsol, and then, with r²SCAN, the best at each charge that the defect held. A relaxation stops, often at its first step in the second functional, once it is predicted to gain under 4 meV more in the first or 8 meV in the second, and that gain is counted. One that runs out of steps may have up to 50 meV left. The size correction (after Kumagai and Oba) uses a static permittivity of 7.3.", "The remaining notes are on the crystal's structure and ground state.", "The gap in r²SCAN is typically 20 to 30% too narrow, by our tests."], "caution": "Some of these results are doubtful; see the notes after them.", "structure": {"cell": {"a": 5.015, "c": 10.022}, "sites": [["Be", "8d", 0.268, 0.25, 0.125], ["Se", "4a", 0, 0, 0], ["S", "4b", 0, 0, 0.5]], "relaxed_in": "r²SCAN", "starting_structure": "a calculated one from the Alexandria database"}, "values": {"host_band_gap_eV": 3.7, "stable_charges": [2, 0], "further_charges_may_be_stable": true, "transition_levels": [{"charges": "+2/0", "above_valence_band_eV": 1.94, "below_conduction_band_eV": 1.76}]}, "ground_state": {"method": "r²SCAN", "program": "our DFT code", "energy_above_hull_meV_per_atom": 10, "magnetic_order": "none"}, "notes_on_the_results": {"notes": ["VASP then ran HSE06 on three of the defect's structures and on the perfect cell, with the atoms held. Those are the states that were stable in r²SCAN or might become so, and the hybrid hasn't tested any other charge. The valence-band top is the perfect cell's highest level, moved by r²SCAN's step from its k-point to the true top, and the gap of 3.7 eV is HSE06's by our DFT code.", "As the Fermi level rises through the gap, the defect's charge goes from +2 to 0. (+2/0) lies 1.94 eV above the valence-band top and 1.76 eV below the conduction-band bottom. It takes more than one electron at once, but there the charge +1 lies 0.01 eV higher, so near that a negative U isn't shown. No negative state was found to be stable in the gap.", "Counting from the valence-band top, the study from r²SCAN's energies, in the same gap, has (+2/+1) at 1.90 eV; (+1/0) at 1.96 eV.", "At a charge of +2, its 4 nearest Be (at first 2.12 Å away) move about 0.55 Å outwards. At a charge of 0, its 4 nearest Be (at first 2.12 Å away) move about 0.15 Å inwards.", "No run was made at a negative charge, since the search stops where PBEsol shows no level of the defect's own for more electrons, so such a state isn't ruled out.", "HSE06 often makes so wide a gap too narrow, by a few tenths of an eV or, in the widest, by over 2 eV, so levels may lie further from one edge or both than is given, and one just inside the true gap may be missed."]}, "run_times": {"this_property": ["Our DFT code, r²SCAN single point (8 atoms, 75 k-points): 5 s on 4 vCPUs (Intel Xeon).", "Our DFT code, HSE06 single point with band energies (8 atoms, 75 k-points, bands at 1 k-point): 10 s on 16 vCPUs (AMD EPYC).", "Our DFT code, r²SCAN single point with band energies (8 atoms, 147 k-points, bands at 4 k-points): 6 s on 4 vCPUs (Intel Xeon).", "Our DFT code, r²SCAN DFPT Γ-point phonons, permittivity and Born charges with their ground state (8 atoms, 75 k-points, further k-points of its own for the field's response): 25 s on 4 vCPUs (AMD EPYC).", "pydefect, finite-size charge corrections, 8 runs: 2 to 4 s each on 4 vCPUs, summing to 18 s.", "Its runs, timed or not, include those on the perfect crystal, and the semilocal search for the defect's structures."]}}